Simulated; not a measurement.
{"formula": "NiRhAs", "space_group": "P4/nmm", "property": "plasma frequency and Fermi velocity", "method": {"name": "r²SCAN", "program": "The DFT code and BoltzTraP2 26.3.1", "known_error": "In our tests on 28 metals, its plasma frequencies missed the measured ones by 13% in the median and were mostly too high, most of all in the magnets Fe and FeSn, at 1.7 and 2.6 times the measured."}, "notes": ["BoltzTraP2 interpolated the bands from 1520 irreducible k-points. The sums over the Fermi surface are at 300 K, without spin–orbit coupling. The plasma frequency is Drude's, unscreened. All electrons are taken to have one mean free path λ, which isn't calculated. Correlations that make electrons heavier are left out."], "caution": "Some of these results are doubtful; see the notes after them.", "values": {"plasma_frequency_eV": 3.32, "rms_fermi_velocity_1e5_m_per_s": 6.43, "resistivity_times_mean_free_path_1e-16_ohm_m2": 29.3, "lowest_plasma_frequency_eV": 2.89, "highest_plasma_frequency_eV": 3.52, "resistivity_times_mean_free_path_along_best_axis_1e-16_ohm_m2": 26.2, "resistivity_times_mean_free_path_along_worst_axis_1e-16_ohm_m2": 38.0}, "structure": {"origin_choice": 2, "cell": {"a": 3.586, "c": 6.105}, "sites": [["Ni", "2a", 0.75, 0.25, 0], ["Rh", "2c", 0.25, 0.25, 0.3617], ["As", "2c", 0.25, 0.25, 0.7493]], "relaxed_in": "r²SCAN", "starting_structure": "a measured one from the Crystallography Open Database"}, "ground_state": {"method": "r²SCAN", "program": "dft", "energy_above_hull_meV_per_atom": 0, "magnetic_order": "none"}, "notes_on_the_results": {"notes": ["The plasma frequency is 3.52 eV in the ab plane and 2.89 along c, with a root mean square of 3.32.", "The resistivity times λ is 26.2 × 10⁻¹⁶ Ω m² in the ab plane and 38.0 along c, with a harmonic mean of 29.3.", "These figures aren't quite converged: between the two densest k-meshes that were used, the lowest, the middle and the highest plasma frequency differ by 0.01, 0.14 and 0.14 eV, and their root mean square by 3%."]}, "run_times": {"this_property": ["r²SCAN single point with band energies, 5 runs (6 atoms, 576 k-points): from 8 s (bands at 105 k-points) to 24 s (bands at 250 k-points) on 4 vCPUs, summing to 70 s.", "r²SCAN single point with band energies, 2 runs (6 atoms, 576 k-points): 14 s (bands at 600 k-points) and 21 s (bands at 1,520 k-points) on 16 vCPUs (Intel Xeon).", "BoltzTraP2, band interpolation and Boltzmann transport, 4 runs (6 atoms, 3 bands): from 7 s (105 irreducible k-points) to 21 s (1,520 irreducible k-points) on 4 vCPUs (AMD EPYC), summing to 42 s.", "Together these used 17 vCPU-minutes."]}}